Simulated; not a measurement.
{"formula": "Ga2AsP", "space_group": "I-42d", "property": "core-level binding energy in X-ray photoemission", "of": {"line": "Ga 2p3/2"}, "method": {"name": "HSE06 without the valence electrons' spin–orbit coupling, with a core electron taken out of one atom in a supercell of 64 atoms, and the valence electrons relaxed (ΔSCF)", "program": "dft", "known_error": "In our tests without moments, this calculation in HSE06 put 15 measured lines of elements past Ti too low by 0.4 to 2.8 eV, so only differences between one element's crystals should be set against measurements."}, "notes": ["The hole leaves the supercell charged. The DFT code adds 0.18 eV for its periodic images, with the electrons' permittivity of 10.3 that it gives in r²SCAN.", "Counted from the valence band's top, an energy tells as much of that top as of the atom's charge, and a spectrum that is counted from the Fermi level would lie higher.", "The energies are the calculation's own, with no measured line to set their scale. In the supercell, the DFT code's search for a lower state of the electrons was off. Satellites, vibrations and surfaces are left out.", "The remaining notes are on the crystal's structure and ground state.", "The gap in r²SCAN is typically 20 to 30% too narrow, by our tests."], "values": {"binding_energy_from_the_valence_band_top_eV": 1113.59, "counted_from": "the valence band's top"}, "structure": {"cell": {"a": 5.558, "c": 11.104}, "sites": [["Ga", "8d", 0.2621, 0.25, 0.125], ["As", "4a", 0, 0, 0], ["P", "4b", 0, 0, 0.5]], "relaxed_in": "r²SCAN", "starting_structure": "a calculated one from the Alexandria database"}, "ground_state": {"method": "r²SCAN", "program": "dft", "energy_above_hull_meV_per_atom": 3, "magnetic_order": "none"}, "notes_on_the_results": {"notes": ["The same calculation in plain r²SCAN gives 1119.24 eV. Part of that difference is the core's own, and alike in all of the element's crystals.", "The remaining notes are on the crystal's structure and ground state.", "An estimate puts this formula's other structure higher. It rests on a stored DFT result in the DFT code's r²SCAN+rVV10, shifted by a fit to the scale of the DFT code's r²SCAN. Only the shift depends on a structure that a learned potential relaxed."]}, "run_times": {"this_property": ["HSE06 single point (8 atoms, 72 k-points): 21 s on 16 vCPUs (AMD EPYC).", "r²SCAN DFPT permittivity and Born charges with their ground state (8 atoms, 147 k-points, 8×8×8 k-mesh for the density and further k-points of its own for the field's response): 41 s on 16 vCPUs (AMD EPYC).", "pydefect, image-charge correction: 2 s on 4 vCPUs (AMD EPYC).", "HSE06 ΔSCF core-level binding energy from a ground state and a spin-polarised core-hole run (64 atoms, 9 k-points): 44 min on 32 vCPUs (Intel Xeon).", "r²SCAN single point (8 atoms, 72 k-points): 9 s on 4 vCPUs (AMD EPYC).", "r²SCAN ΔSCF core-level binding energy from a ground state and a spin-polarised core-hole run (64 atoms, 9 k-points): 2.9 min on 16 vCPUs (AMD EPYC).", "Together these used 24 vCPU-hours."]}}